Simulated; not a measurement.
{"formula": "GeV4Te8", "space_group": "F-43m", "property": "relaxed structure and formation energy", "method": {"name": "r²SCAN+rVV10", "program": "dft"}, "notes": ["The values with spin–orbit coupling rest on a further run, with no atom moved and the spins started along c. All the others leave it out.", "The hull is built from a list of measured and predicted phases of these elements, in the same method. Most of those were relaxed by a learned potential and then loosely by DFT, which in a few left the potential's cell as it was.", "In our tests the cohesive energies of 22 transition metals missed by 0.4 eV per atom on average, and a compound carries its elements' errors in proportion.", "The states at the Fermi level are averaged over about 0.1 eV.", "A label such as Te1 counts that element's sites, in the structure's order.", "The formation energy is relative to diamond Ge, bcc V and trigonal Te.", "Our list of phases has no other structure of this formula, so none was compared.", "r²SCAN+rVV10 can give a metal moments that are too large, or that the real one lacks, and can choose the wrong order."], "caution": "Some of these results are doubtful; see the notes after them.", "structure": {"cell": {"a": 11.119}, "sites": [["Ge", "4a", 0, 0, 0], ["V", "16e", 0.3918, 0.3918, 0.3918], ["Te", "16e", 0.1387, 0.1387, 0.1387], ["Te", "16e", 0.6301, 0.6301, 0.6301]], "relaxed_in": "r²SCAN+rVV10", "before_relaxation": {"source": "a calculated one, made by putting other elements into a structure from the Materials Project or the Crystallography Open Database and relaxing it with the learned potential PET-OMat", "space_group": "F-43m", "cell": {"a": 11.115}, "sites": [["Ge", "4a", 0, 0, 0], ["V", "16e", 0.396, 0.396, 0.396], ["Te", "16e", 0.1419, 0.1419, 0.1419], ["Te", "16e", 0.6316, 0.6316, 0.6316]]}}, "values": {"formation_energy_eV_per_atom": -0.449, "energy_above_hull_meV_per_atom": 56, "cohesive_energy_eV_per_atom": 3.82, "band_gap_eV": 0.0, "states_at_fermi_level_per_eV_per_atom": 1.04, "unenhanced_sommerfeld_coefficient_mJ_per_K2_per_mol_of_atoms": 2.46, "density_g_per_cm3": 6.27, "volume_Å3_per_atom": 26.44, "magnetic_order": "ferromagnetic", "kind_of_order_is_decided_in_this_method": false, "net_moment_μB_per_formula_unit": 7.46, "formation_energy_with_spin_orbit_eV_per_atom": -0.443, "band_gap_with_spin_orbit_eV": 0.0, "states_at_fermi_level_with_spin_orbit_per_eV_per_atom": 1.01, "dimensions_of_bonding": 3, "is_polar": false, "nearest_neighbours_Å": {"Ge–Te": 2.67, "V–Te": 2.67}, "neighbours": {"Ge": "4 Te at 2.67 Å [GeTe₄ tetrahedron]", "V": "6 Te (3 at 2.67 and 3 at 2.85 Å) [VTe₆ octahedron, angles 76 to 100°]", "Te1": "1 Ge at 2.67 Å and 3 V at 2.85 Å", "Te2": "3 V at 2.67 Å"}, "shortest_distances_of_other_pairs_Å": {"V–V": 3.4}, "lowest_mixture_of_other_formulas": [{"formula": "VTe2", "space_group": "Pa-3", "share_of_atoms": 0.923, "formation_energy_eV_per_atom": -0.547, "structure_is_by_analogy": true}, {"formula": "Ge", "share_of_atoms": 0.077}], "energy_above_that_mixture_meV_per_atom": 56, "lower_form_from_the_search_of_magnetic_orders": {"space_group": "I-4m2", "cell": {"a": 7.94, "c": 10.925}, "sites": [["Ge", "2a", 0, 0, 0], ["V", "8i", 0.2233, 0, 0.3978], ["Te", "8i", 0.2517, 0, 0.637], ["Te", "8i", 0.278, 0, 0.1367]]}}, "notes_on_the_results": {"notes": ["A learned potential took the relaxation's first steps, and DFT finished it. Its relaxation looked for no distortion of lower symmetry, except any that an order of spins or orbitals brings. A separate calculation of its harmonic phonons, in the same method, gave an imaginary mode. That may mean that the crystal would distort at 0 K, but in a metal or a magnet it can also be only an error of that calculation. These values are for the structure as given.", "Through its 4 Te, Ge shares corners with 12 V. Through its 6 Te, V shares edges with 6 V, and corners with 3 Ge.", "The search of magnetic orders also led to another form, with space group I-4m2 and 26.49 Å³ per atom, which is 5 meV per atom lower, and which the energy above the hull doesn't count. That form is ferromagnetic, with moments of up to 1.96 μB within atomic spheres.", "Neighbours in that form: Ge has 4 Te at 2.67 Å [GeTe₄ tetrahedron]. V has 6 Te at 2.62 to 2.88 Å and 2 V at 3.36 Å [VTe₆ octahedron, angles 76 to 101°]. Te1 has 3 V (1 at 2.62 and 2 at 2.70 Å). Te2 has 1 Ge at 2.67 Å and 3 V (2 at 2.84 and 1 at 2.88 Å).", "The other values and the later notes are of the crystal, and not of that form.", "The relaxed crystal is itself among the listed phases, one built by analogy with a form of GeV₄Se₈.", "The magnetic order is undecided, since the lowest states are too close to rank with confidence."], "on_the_method": {"known_error": "On compounds with a large volume per atom in our tests, it missed measured formation enthalpies by 0.06 eV per atom and volumes by 1.7% on average. Its competing phases and elements may have used any of our builds. Put on one zero, their energies agreed within 0.13 meV per atom in nine of ten, but about one magnetic run in fifty ended in another state."}}, "run_times": {"relaxation_and_ground_state": ["The learned potential PET-OMat, first guess at the structure, which DFT may not use (13 atoms): 7 s on 4 vCPUs (AMD EPYC).", "r²SCAN+rVV10 single point, 11 runs (13 atoms): from 9 s (5×5×5 k-mesh, light settings) to 27 s (4×4×4 k-mesh, spin-polarised, light settings) on 4 vCPUs (AMD EPYC), summing to 3.5 min.", "r²SCAN+rVV10 single point, 11 runs (spin-polarised): from 13 s (13 atoms, 4×4×4 k-mesh, light settings) to 74 s (26 atoms, 256 k-points) on 16 vCPUs (AMD EPYC), summing to 5.1 min.", "r²SCAN+rVV10 relaxation, 5 runs (spin-polarised): from 19 s (13 atoms, 5×5×5 k-mesh, 6 steps) to 77 s (26 atoms, 64 k-points, 7 steps) on 16 vCPUs (AMD EPYC), summing to 4.4 min.", "r²SCAN+rVV10 single point, 2 runs (26 atoms, spin-polarised): 17 s (3×3×3 k-mesh) and 77 s (150 k-points) on 16 vCPUs (AMD EPYC).", "r²SCAN+rVV10 relaxation (26 atoms, 64 k-points, spin-polarised, 5 steps): 57 s on 16 vCPUs (AMD EPYC).", "r²SCAN+rVV10 single point with band energies (13 atoms, 8×8×8 k-mesh, bands at 47 k-points, spin-polarised): 40 s on 16 vCPUs (AMD EPYC).", "r²SCAN+rVV10 single point with density of states (13 atoms, 4×4×4 k-mesh, 8×8×8 k-mesh for the density of states, spin-polarised): 16 s on 16 vCPUs (AMD EPYC).", "r²SCAN+rVV10+SOC single point with density of states (13 atoms, 4×4×4 k-mesh, 8×8×8 k-mesh for the density of states): 7.0 min on 16 vCPUs (AMD EPYC).", "Together these used 5.6 vCPU-hours."]}}